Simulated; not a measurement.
{"material": "amorphous Hf₂Ta₂O₉ on monolayer MoS₂", "family": "amorphous insulators on monolayer channels", "design": {"channel": "MoS2", "host": "Ta", "guest": "Hf", "share": 0.5, "nitrogen": 0}, "what": "one periodic stack of amorphous Hf₂Ta₂O₉ and monolayer MoS₂, with two interfaces", "formula": "Hf16Mo12Ta16H8O76S24", "method": "A stack is periodic, with one perfect trigonal prismatic sheet of 12 formula units between the two faces of a film of the insulator. The film was melted and quenched alone by the learned potential PET-MAD, with every mass set to 25 u, and four hydrogens on each face, which extra anions balance (two H₂O in an oxide). Restraints kept it within 21 Å, the anions apart, and each hydrogen on an anion near its face. That potential, with D3's dispersion, laid the sheet on the film and set the stack's height. Then r²SCAN+rVV10 relaxed its atoms for up to about eight steps at Γ, and r²SCAN at one other k-point lined up the sheet and the film's middle by the potentials at their atoms. The insulator's edges are medians over 6 cells of the glass alone, which PET-MAD quenched and r²SCAN relaxed. They are from PBE0 with 1/ε∞ of exact exchange, in one snapshot of PET-MAD's zero-point and 300 K vibrations. The sheet is cut from the 2H crystal, as r²SCAN+rVV10 relaxes that. Its edges are the free sheet's in HSE06, each moved as spin–orbit coupling moves r²SCAN's. The code is our DFT code, but for the crystal, the spin–orbit shifts and the glass's ε∞, which are VASP's.", "check_against_measurements": {"summary": "This method failed its check, against 20 barriers for holes by photoemission on MoS₂ and WS₂ of one or more layers. A change of insulator was 1.31 eV off (root mean square), where 0.5 was allowed and predicting no change gives 1.28. The values were 1.0 eV off, and the worst, one each of TiO₂ and ZnO, 2.5 eV. Three changes of channel on silica were 0.95 eV off, against 0.57. Six conduction edges by internal photoemission were from 0.4 eV too low to 1.4 eV too high. These figures are from before hydrogen was tethered to the anions in the melt. The channel's gap, which the barrier for electrons subtracts, is unchecked, as are the density, the permittivity and the bonds.", "properties": {}}, "caveats": ["The barriers rest on the dipoles of the film's faces, which the potential and the assumed amount of hydrogen set, and the standard errors leave that out. The potential feels no long-range field, and nothing keeps a film unpolarised. So a stack's barriers are for the film's middle, between faces whose own can differ by 2 eV. An insulator that is grown on a sheet may meet it quite differently, and its screening of the sheet's gap isn't included.", "A stack has a gap if r²SCAN gives it over 0.3 eV at its one k-point. The others are averaged in, and the mean is unsound if they are the majority.", "By our own rule, a cell is partly crystallised if its cations' strongest Bragg peak is over half a perfect crystal's. Glassy ones have 0.15 to 0.4 of it, and some lie between.", "The hybrid's gaps of these glasses can miss those of real films by about 2 eV either way. Silica's is 9.9 eV against a measured 8.9 (Afanas'ev and Stesmans, 2000).", "The quick quench leaves defects in some films, such as molecules of water, or silicon with under four anions."], "against_photoemission": "This very pair wasn't compared. In the check's Hf₀.₆₄Al₀.₃₆O₁.₈₂ on multilayer MoS₂, the barrier for holes is 0.34 eV below one group's measured value. In the check's HfO₂ on multilayer MoS₂, the barrier for holes is 0.19 eV above the median of 2 series of measurements (whose values span 0.2 eV). This design may miss by another amount.", "this_stack": {"electron_barrier_ev": 1.228, "hole_barrier_ev": 2.561, "r2scan_gap_at_one_k_point_ev": 2.14}, "mean_of_all_stacks": {"electron_barrier_ev": 1.535, "hole_barrier_ev": 2.255, "percent_with_a_gap": 100.0}, "partly_crystallised": false, "strongest_bragg_peak_of_the_cations": 0.321, "closest_pair_across_without_hydrogen": {"atoms": "S–O", "angstrom": 3.0}, "hydrogens_on_no_anion": 0, "oxygens_with_two_or_more_hydrogens": 1, "quench_ps": 14.1, "structure_from_learned_potential": {"lattice_angstrom": [[11.0, 0.0, 0.0], [-5.5, 9.526, 0.0], [0.0, 0.0, 24.44]], "sites_fractional": [["Mo", 0.1734, 0.653, 0.0628], ["S", 0.8408, 0.3197, 0.9994], ["S", 0.8402, 0.321, 0.1265], ["Mo", 0.3402, 0.9869, 0.0627], ["S", 0.0071, 0.6535, 0.9988], ["S", 0.0076, 0.6541, 0.1258], ["Mo", 0.1731, 0.1539, 0.0623], ["S", 0.84, 0.8209, 0.9991], ["S", 0.8406, 0.8213, 0.1261], ["Mo", 0.3399, 0.4871, 0.0628], ["S", 0.0061, 0.1534, 0.9988], ["S", 0.0069, 0.1537, 0.1263], ["Mo", 0.5073, 0.8202, 0.0635], ["S", 0.1735, 0.4868, 0.9991], ["S", 0.1734, 0.487, 0.1264], ["Mo", 0.5056, 0.3199, 0.0625], ["S", 0.1736, 0.9867, 0.9988], ["S", 0.1732, 0.9874, 0.126], ["Mo", 0.673, 0.6548, 0.0629], ["S", 0.3398, 0.3211, 0.999], ["S", 0.3395, 0.3205, 0.1261], ["Mo", 0.8403, 0.9874, 0.0626], ["S", 0.5064, 0.6543, 0.9994], ["S", 0.5061, 0.6532, 0.1268], ["Mo", 0.6739, 0.1538, 0.0627], ["S", 0.3411, 0.8193, 0.0005], ["S", 0.3397, 0.8205, 0.1268], ["Mo", 0.8408, 0.487, 0.0625], ["S", 0.5068, 0.1534, 0.9988], ["S", 0.5068, 0.1544, 0.1261], ["Mo", 0.0067, 0.8201, 0.0624], ["S", 0.6729, 0.4883, 0.9999], ["S", 0.6729, 0.4871, 0.1259], ["Mo", 0.0068, 0.3199, 0.0629], ["S", 0.6733, 0.9867, 0.9993], ["S", 0.6746, 0.9883, 0.1265], ["O", 0.7391, 0.813, 0.8574], ["O", 0.531, 0.1264, 0.8192], ["O", 0.5643, 0.9359, 0.6851], ["O", 0.0095, 0.4045, 0.6263], ["Hf", 0.9972, 0.048, 0.4018], ["Hf", 0.8808, 0.3384, 0.5655], ["O", 0.0748, 0.0482, 0.5009], ["Ta", 0.5336, 0.0208, 0.7508], ["O", 0.8419, 0.0624, 0.4352], ["O", 0.0417, 0.693, 0.5728], ["O", 0.5218, 0.2374, 0.3633], ["O", 0.1555, 0.2318, 0.5703], ["O", 0.8413, 0.7019, 0.3404], ["O", 0.6725, 0.0832, 0.3508], ["Hf", 0.7581, 0.6338, 0.4224], ["O", 0.9609, 0.1179, 0.6384], ["O", 0.9648, 0.868, 0.5855], ["O", 0.5553, 0.9234, 0.5667], ["O", 0.0447, 0.5784, 0.3164], ["O", 0.0048, 0.4599, 0.5053], ["O", 0.5947, 0.4377, 0.4545], ["Ta", 0.9556, 0.0448, 0.5643], ["O", 0.9059, 0.182, 0.5358], ["O", 0.315, 0.6855, 0.512], ["Ta", 0.6674, 0.9157, 0.3741], ["O", 0.3324, 0.6067, 0.7404], ["Ta", 0.7954, 0.9846, 0.8207], ["O", 0.6716, 0.6348, 0.5882], ["Ta", 0.5595, 0.0647, 0.6164], ["O", 0.6847, 0.2412, 0.45], ["Ta", 0.0926, 0.4282, 0.3314], ["O", 0.2811, 0.5124, 0.3072], ["O", 0.7959, 0.4912, 0.3847], ["O", 0.2736, 0.1618, 0.7581], ["O", 0.6233, 0.6352, 0.7398], ["O", 0.5661, 0.409, 0.6751], ["Hf", 0.7607, 0.2913, 0.8272], ["O", 0.7814, 0.9209, 0.5351], ["O", 0.0944, 0.2513, 0.3587], ["Ta", 0.472, 0.5932, 0.3365], ["O", 0.76, 0.1075, 0.8573], ["Hf", 0.1596, 0.8695, 0.6175], ["O", 0.1078, 0.6337, 0.7723], ["O", 0.3977, 0.1824, 0.4793], ["O", 0.1109, 0.8511, 0.6969], ["O", 0.8473, 0.9477, 0.345], ["O", 0.3217, 0.3599, 0.6714], ["Hf", 0.1527, 0.4748, 0.7835], ["O", 0.8491, 0.0153, 0.7457], ["O", 0.2261, 0.9508, 0.5406], ["O", 0.9942, 0.0705, 0.8389], ["O", 0.6256, 0.6966, 0.3971], ["O", 0.4516, 0.3648, 0.5583], ["Ta", 0.3372, 0.0018, 0.8432], ["O", 0.5738, 0.904, 0.4413], ["Ta", 0.8665, 0.5511, 0.3066], ["O", 0.1844, 0.5316, 0.4047], ["O", 0.3322, 0.8771, 0.8888], ["O", 0.9601, 0.3703, 0.8138], ["O", 0.9418, 0.8505, 0.4278], ["Ta", 0.1557, 0.6017, 0.4678], ["O", 0.5116, 0.6973, 0.6425], ["Hf", 0.5215, 0.7365, 0.7232], ["Ta", 0.7237, 0.2694, 0.3725], ["O", 0.3032, 0.1507, 0.8743], ["Hf", 0.3905, 0.7319, 0.5875], ["O", 0.3975, 0.4243, 0.3835], ["Ta", 0.7253, 0.543, 0.7246], ["O", 0.5662, 0.5615, 0.287], ["O", 0.2234, 0.3518, 0.8233], ["Hf", 0.3755, 0.2133, 0.6876], ["O", 0.4882, 0.1119, 0.6901], ["Hf", 0.0414, 0.8392, 0.4959], ["O", 0.1196, 0.744, 0.4502], ["Hf", 0.2846, 0.1575, 0.5499], ["Hf", 0.4821, 0.4994, 0.6183], ["Hf", 0.5943, 0.3059, 0.5122], ["O", 0.8822, 0.6939, 0.7685], ["O", 0.3358, 0.9125, 0.772], ["Ta", 0.4073, 0.2687, 0.4073], ["Hf", 0.1502, 0.3434, 0.6344], ["O", 0.4695, 0.1591, 0.5868], ["O", 0.7617, 0.4387, 0.5645], ["O", 0.0077, 0.341, 0.264], ["O", 0.8465, 0.6009, 0.6616], ["O", 0.7261, 0.1749, 0.7509], ["O", 0.7115, 0.4076, 0.7713], ["O", 0.1355, 0.9226, 0.8219], ["O", 0.5247, 0.7923, 0.3271], ["O", 0.7478, 0.1886, 0.6393], ["O", 0.2199, 0.1293, 0.3956], ["O", 0.8752, 0.6283, 0.2366], ["O", 0.3326, 0.8531, 0.6256], ["O", 0.7535, 0.3583, 0.2961], ["O", 0.7423, 0.3835, 0.8904], ["O", 0.9161, 0.3316, 0.3743], ["O", 0.3026, 0.5144, 0.5952], ["Hf", 0.7055, 0.0336, 0.4971], ["O", 0.2526, 0.6013, 0.8599], ["Ta", 0.1868, 0.1712, 0.8235], ["O", 0.0718, 0.3261, 0.7183], ["O", 0.2342, 0.085, 0.633], ["Hf", 0.8752, 0.1762, 0.7004], ["O", 0.6713, 0.1735, 0.5446], ["O", 0.5869, 0.8907, 0.7855], ["O", 0.8435, 0.6663, 0.502], ["Ta", 0.8393, 0.6364, 0.584], ["Ta", 0.0767, 0.7807, 0.7663], ["H", 0.8107, 0.6487, 0.2179], ["H", 0.9091, 0.2983, 0.2559], ["H", 0.1895, 0.2691, 0.3543], ["H", 0.8456, 0.7883, 0.3276], ["H", 0.2519, 0.5554, 0.8937], ["H", 0.2782, 0.6986, 0.8693], ["H", 0.7655, 0.7452, 0.8461], ["H", 0.7061, 0.4239, 0.9157]]}, "structure_after_r2scan": {"lattice_angstrom": [[11.0, 0.0, 0.0], [-5.5, 9.526, 0.0], [0.0, 0.0, 24.44]], "sites_fractional": [["Mo", 0.1606, 0.61, 0.0672], ["S", 0.8276, 0.2773, 0.0033], ["S", 0.8273, 0.2767, 0.1312], ["Mo", 0.3271, 0.9433, 0.0667], ["S", 0.994, 0.6099, 0.0032], ["S", 0.9946, 0.6105, 0.1311], ["Mo", 0.1603, 0.1103, 0.0668], ["S", 0.8271, 0.7769, 0.0029], ["S", 0.8277, 0.7791, 0.1304], ["Mo", 0.3274, 0.4438, 0.0674], ["S", 0.9942, 0.111, 0.0026], ["S", 0.9937, 0.1101, 0.1307], ["Mo", 0.494, 0.7771, 0.0673], ["S", 0.1612, 0.4438, 0.0032], ["S", 0.1606, 0.4435, 0.1312], ["Mo", 0.493, 0.2763, 0.067], ["S", 0.1603, 0.9434, 0.0028], ["S", 0.1606, 0.9436, 0.1307], ["Mo", 0.6605, 0.6112, 0.0673], ["S", 0.327, 0.2776, 0.0033], ["S", 0.3267, 0.2764, 0.1311], ["Mo", 0.8272, 0.9444, 0.0664], ["S", 0.4936, 0.6105, 0.0033], ["S", 0.4939, 0.6107, 0.1314], ["Mo", 0.6604, 0.1105, 0.0669], ["S", 0.3271, 0.7756, 0.0036], ["S", 0.3271, 0.7772, 0.1311], ["Mo", 0.8276, 0.4438, 0.0674], ["S", 0.4937, 0.1104, 0.0027], ["S", 0.4934, 0.1098, 0.1307], ["Mo", 0.9938, 0.7768, 0.067], ["S", 0.6601, 0.4444, 0.0042], ["S", 0.6597, 0.4431, 0.131], ["Mo", 0.9941, 0.277, 0.067], ["S", 0.6597, 0.9437, 0.0027], ["S", 0.6611, 0.9443, 0.1308], ["O", 0.7369, 0.8264, 0.8545], ["O", 0.5349, 0.1395, 0.8183], ["O", 0.5633, 0.9472, 0.6828], ["O", 0.0044, 0.4106, 0.629], ["Hf", 0.0023, 0.066, 0.3986], ["Hf", 0.8835, 0.3508, 0.5653], ["O", 0.08, 0.0647, 0.502], ["Ta", 0.5352, 0.0344, 0.7484], ["O", 0.8482, 0.0794, 0.4331], ["O", 0.0449, 0.7067, 0.571], ["O", 0.5219, 0.2486, 0.3616], ["O", 0.1594, 0.2445, 0.5714], ["O", 0.8532, 0.7196, 0.3398], ["O", 0.6738, 0.0943, 0.3486], ["Hf", 0.7633, 0.6493, 0.4203], ["O", 0.9615, 0.1342, 0.6393], ["O", 0.9675, 0.8808, 0.5859], ["O", 0.5647, 0.9372, 0.5648], ["O", 0.0396, 0.5864, 0.3071], ["O", 0.0124, 0.4716, 0.5057], ["O", 0.5981, 0.4522, 0.4524], ["Ta", 0.9609, 0.0601, 0.5655], ["O", 0.9113, 0.196, 0.5356], ["O", 0.3206, 0.697, 0.5085], ["Ta", 0.6731, 0.9301, 0.3727], ["O", 0.3368, 0.6185, 0.7388], ["Ta", 0.7989, 0.0006, 0.8188], ["O", 0.6749, 0.6492, 0.5854], ["Ta", 0.5626, 0.0769, 0.6139], ["O", 0.6885, 0.2568, 0.4476], ["Ta", 0.0931, 0.4429, 0.327], ["O", 0.2843, 0.5297, 0.3049], ["O", 0.7922, 0.5022, 0.3806], ["O", 0.275, 0.1748, 0.7575], ["O", 0.6328, 0.6553, 0.7384], ["O", 0.57, 0.4231, 0.6747], ["Hf", 0.7638, 0.3046, 0.8247], ["O", 0.7897, 0.9354, 0.5332], ["O", 0.1007, 0.2724, 0.3582], ["Ta", 0.4753, 0.6084, 0.3338], ["O", 0.7623, 0.1224, 0.8552], ["Hf", 0.1653, 0.8824, 0.6155], ["O", 0.1194, 0.6488, 0.7799], ["O", 0.4018, 0.1986, 0.4777], ["O", 0.1244, 0.8529, 0.6954], ["O", 0.8531, 0.9645, 0.3426], ["O", 0.3262, 0.3723, 0.6693], ["Hf", 0.1615, 0.4866, 0.7839], ["O", 0.8574, 0.0443, 0.7449], ["O", 0.2288, 0.9644, 0.5386], ["O", 0.996, 0.0801, 0.8385], ["O", 0.6307, 0.7107, 0.3947], ["O", 0.4556, 0.3776, 0.5574], ["Ta", 0.3438, 0.0153, 0.8455], ["O", 0.581, 0.9174, 0.4403], ["Ta", 0.859, 0.5586, 0.3031], ["O", 0.1821, 0.5487, 0.4008], ["O", 0.3408, 0.8918, 0.8911], ["O", 0.9577, 0.3742, 0.8021], ["O", 0.9456, 0.8691, 0.4271], ["Ta", 0.158, 0.614, 0.466], ["O", 0.516, 0.71, 0.6409], ["Hf", 0.5253, 0.7508, 0.721], ["Ta", 0.7249, 0.281, 0.3696], ["O", 0.3077, 0.1635, 0.8749], ["Hf", 0.3996, 0.7466, 0.5834], ["O", 0.3997, 0.4404, 0.3814], ["Ta", 0.7317, 0.5599, 0.724], ["O", 0.5721, 0.577, 0.2851], ["O", 0.2256, 0.3616, 0.8248], ["Hf", 0.3777, 0.2268, 0.6875], ["O", 0.4862, 0.1209, 0.6871], ["Hf", 0.0438, 0.8547, 0.4942], ["O", 0.1173, 0.7535, 0.4497], ["Hf", 0.2884, 0.1714, 0.5484], ["Hf", 0.4882, 0.5123, 0.617], ["Hf", 0.5993, 0.3189, 0.5099], ["O", 0.8954, 0.708, 0.7652], ["O", 0.3387, 0.9261, 0.773], ["Ta", 0.4126, 0.2855, 0.406], ["Hf", 0.157, 0.3618, 0.6335], ["O", 0.4725, 0.1686, 0.5825], ["O", 0.7665, 0.4531, 0.5617], ["O", 0.0094, 0.3437, 0.2618], ["O", 0.8478, 0.6112, 0.6595], ["O", 0.7227, 0.1914, 0.7472], ["O", 0.7101, 0.4229, 0.7716], ["O", 0.1423, 0.9387, 0.8217], ["O", 0.5296, 0.8067, 0.3253], ["O", 0.7483, 0.2026, 0.6381], ["O", 0.224, 0.1468, 0.3952], ["O", 0.8294, 0.6226, 0.2353], ["O", 0.3392, 0.8657, 0.6206], ["O", 0.7487, 0.3644, 0.2939], ["O", 0.7654, 0.402, 0.8894], ["O", 0.918, 0.3483, 0.3715], ["O", 0.3075, 0.5291, 0.5936], ["Hf", 0.7136, 0.0475, 0.4957], ["O", 0.2632, 0.6091, 0.8615], ["Ta", 0.189, 0.1802, 0.8241], ["O", 0.0898, 0.3472, 0.717], ["O", 0.2405, 0.0973, 0.6321], ["Hf", 0.8861, 0.2078, 0.7003], ["O", 0.6771, 0.1873, 0.5424], ["O", 0.5914, 0.9065, 0.7824], ["O", 0.8467, 0.6809, 0.5002], ["Ta", 0.8429, 0.6505, 0.5823], ["Ta", 0.0915, 0.7954, 0.7669], ["H", 0.7449, 0.6289, 0.2312], ["H", 0.914, 0.3025, 0.2491], ["H", 0.1995, 0.2999, 0.3577], ["H", 0.8576, 0.8052, 0.3259], ["H", 0.307, 0.5763, 0.8872], ["H", 0.2873, 0.7048, 0.8725], ["H", 0.7644, 0.7582, 0.8457], ["H", 0.7373, 0.4356, 0.9205]]}, "definitions": "The barrier for holes is the channel's valence edge less the insulator's, and that for electrons is the insulator's conduction edge less the channel's. By our own rule, the glass's valence edge passes over one filled level for every 20 anions, which in oxides usually puts it 0.2 to 0.7 eV under the highest, and with nitrogen can put it further. Its conduction edge passes over up to as many empty levels that are spread over fewer than ten atoms.", "run_times": ["r²SCAN and HSE06 on the channel in our DFT code, 2 runs (3 to 12 atoms): 8 to 30 s each on 16 vCPUs (AMD EPYC, Intel Xeon).", "melt, quench and vibrations of the glass with PET-MAD, 6 runs (104 atoms): 1,534 to 1,599 s each on 4 vCPUs (AMD EPYC).", "r²SCAN relaxation of the glass in our DFT code, 6 runs (104 atoms): 231 to 659 s each on 16 vCPUs (AMD EPYC, Intel Xeon).", "levels of the glass in our DFT code, once with HSE06 and twice with dielectric-dependent PBE0, 6 runs (104 atoms): 315 to 992 s each on 16 vCPUs (AMD EPYC, Intel Xeon).", "melt and quench of the film with PET-MAD, 16 runs (116 atoms): 1,601 to 2,113 s each on 4 vCPUs (AMD EPYC).", "relaxation of the sheet on the film with PET-MAD and D3, 16 runs (152 atoms): 332 to 629 s each on 4 vCPUs (AMD EPYC).", "r²SCAN+rVV10 relaxation of the stack in our DFT code, 16 runs (152 atoms): 73 to 117 s each on 16 vCPUs (AMD EPYC)."]}